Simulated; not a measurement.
{"material": "amorphous Lu₁O₁.₀₉N₀.₂₇ on 4H-SiC", "family": "amorphous insulators on GaN and silicon carbide", "design": {"channel": "4H-SiC", "host": "Lu", "guest": null, "share": 0.2, "nitrogen": 0.2}, "what": "one periodic stack of partly crystallised Lu₁O₁.₀₉N₀.₂₇ and 4H-SiC(0001), with two interfaces", "formula": "Lu41C120H24N13O54Si120", "method": "Quenched from the melt with the learned potential PET-MAD, and partly relaxed in r²SCAN with the channel's inner planes held. The barriers use this stack's line-up, HSE06 edges for the channel, and dielectric-dependent PBE0 edges for the vibrating glass. The channel is two mirrored halves, whose backs are capped with hydrogen and face each other across a gap.", "check_against_measurements": {"summary": "Barriers for holes were compared with 18 photoemission values from three groups, mostly of simple oxides on GaN. A change of insulator within one group's values was 0.63 eV off, against 1.03 eV for predicting no change, but among the metal oxides alone it was hardly better than predicting no change. Barriers for electrons failed the same check (1.6 eV off, no better than no change), and oxynitrides, the interface's own dipole and the other properties are unchecked.", "properties": {"barrier for holes": {"bar": "missed, with an error in a change of 0.63 eV, where 0.5 was allowed and predicting no change gives 1.03", "least_change_taken_as_resolved": "0.65 eV"}}, "failed": {"barrier for electrons": "an error in a change of 1.63 eV, against a bar of 0.50 and 1.60 for predicting no change"}}, "known_limit": "Against 12 measured cases on GaN and SiC, ten of this method's conduction edges were within about 0.8 eV, as often high as low. MgO's was about 3 eV too low, and that of an oxide of Al and Ti 1.5 eV too high. So a change in the barrier for electrons between insulators was no better than predicting none.", "caveats": ["By our own rule, a cell is partly crystallised if its cations' strongest Bragg peak is over half a perfect crystal's. Glassy ones have 0.15 to 0.4 of it, and some lie between.", "The hybrid's gaps of these glasses can miss those of real films by about 2 eV either way. Silica's is 9.9 eV against a measured 8.9 (Afanas'ev and Stesmans, 2000), and MgO's barriers on GaN are 2.3 eV for holes and 0.1 for electrons, against a measured 1.2 and 2.8 (Supardan and colleagues, 2019)."], "quench_ps": 13.8, "partly_crystallised": true, "strongest_bragg_peak_of_the_cations": 0.507, "barriers_ev": {"electrons": -0.375, "holes": 1.008}, "r2scan_gap_at_one_k_point_ev": 1.327, "largest_force_left_ev_angstrom": 0.068, "structure_from_learned_potential": {"lattice_angstrom": [[9.228, 5.328, 0.0], [-9.228, 5.328, 0.0], [0.0, 0.0, 44.818]], "sites_fractional": [["Si", 0.9985, 0.504, 0.6116], ["Si", 0.167, 0.834, 0.6124], ["Si", 0.0052, 0.0012, 0.6126], ["Si", 0.1598, 0.335, 0.612], ["Si", 0.3345, 0.6692, 0.613], ["Si", 0.3343, 0.1712, 0.61], ["Si", 0.4955, 0.4988, 0.6129], ["Si", 0.6652, 0.8332, 0.6146], ["Si", 0.4969, 0.0045, 0.6142], ["Si", 0.6691, 0.341, 0.6129], ["Si", 0.8347, 0.6699, 0.6105], ["Si", 0.8288, 0.1669, 0.6118], ["C", 0.1681, 0.6677, 0.5977], ["C", 0.3321, 0.0026, 0.5972], ["C", 0.1656, 0.1705, 0.5975], ["C", 0.33, 0.5005, 0.5981], ["C", 0.5001, 0.8363, 0.5989], ["C", 0.5003, 0.3367, 0.5972], ["C", 0.6636, 0.6663, 0.5984], ["C", 0.8345, 0.0, 0.5989], ["C", 0.6645, 0.1694, 0.5979], ["C", 0.8349, 0.504, 0.5966], ["C", 0.0014, 0.8359, 0.5967], ["C", 0.9961, 0.3351, 0.5975], ["Si", 0.1671, 0.6673, 0.5557], ["Si", 0.333, 0.9998, 0.5556], ["Si", 0.166, 0.1672, 0.5555], ["Si", 0.3328, 0.5002, 0.5559], ["Si", 0.5002, 0.8341, 0.5565], ["Si", 0.5005, 0.3342, 0.5555], ["Si", 0.6656, 0.6665, 0.5561], ["Si", 0.8332, 0.9994, 0.5563], ["Si", 0.6657, 0.1668, 0.556], ["Si", 0.8336, 0.5004, 0.5553], ["Si", 0.0007, 0.834, 0.5553], ["Si", 0.9991, 0.3337, 0.5555], ["C", 0.1667, 0.5, 0.5414], ["C", 0.3333, 0.8333, 0.5414], ["C", 0.1667, 1.0, 0.5414], ["C", 0.3333, 0.3333, 0.5414], ["C", 0.5, 0.6667, 0.5414], ["C", 0.5, 0.1667, 0.5414], ["C", 0.6667, 0.5, 0.5414], ["C", 0.8333, 0.8333, 0.5414], ["C", 0.6667, 1.0, 0.5414], ["C", 0.8333, 0.3333, 0.5414], ["C", 0.0, 0.6667, 0.5414], ["C", 0.0, 0.1667, 0.5414], ["Si", 0.1667, 0.5, 0.4991], ["Si", 0.3333, 0.8333, 0.4991], ["Si", 0.1667, 1.0, 0.4991], ["Si", 0.3333, 0.3333, 0.4991], ["Si", 0.5, 0.6667, 0.4991], ["Si", 0.5, 0.1667, 0.4991], ["Si", 0.6667, 0.5, 0.4991], ["Si", 0.8333, 0.8333, 0.4991], ["Si", 0.6667, 1.0, 0.4991], ["Si", 0.8333, 0.3333, 0.4991], ["Si", 0.0, 0.6667, 0.4991], ["Si", 0.0, 0.1667, 0.4991], ["C", 0.1667, 0.6667, 0.485], ["C", 0.3333, 0.0, 0.485], ["C", 0.1667, 0.1667, 0.485], ["C", 0.3333, 0.5, 0.485], ["C", 0.5, 0.8333, 0.485], ["C", 0.5, 0.3333, 0.485], ["C", 0.6667, 0.6667, 0.485], ["C", 0.8333, 0.0, 0.485], ["C", 0.6667, 0.1667, 0.485], ["C", 0.8333, 0.5, 0.485], ["C", 0.0, 0.8333, 0.485], ["C", 0.0, 0.3333, 0.485], ["Si", 0.1667, 0.6667, 0.4429], ["Si", 0.3333, 0.0, 0.4429], ["Si", 0.1667, 0.1667, 0.4429], ["Si", 0.3333, 0.5, 0.4429], ["Si", 0.5, 0.8333, 0.4429], ["Si", 0.5, 0.3333, 0.4429], ["Si", 0.6667, 0.6667, 0.4429], ["Si", 0.8333, 0.0, 0.4429], ["Si", 0.6667, 0.1667, 0.4429], ["Si", 0.8333, 0.5, 0.4429], ["Si", 0.0, 0.8333, 0.4429], ["Si", 0.0, 0.3333, 0.4429], ["C", 1.0, 0.5, 0.429], ["C", 0.1667, 0.8333, 0.429], ["C", 0.0, 0.0, 0.429], ["C", 0.1667, 0.3333, 0.429], ["C", 0.3333, 0.6667, 0.429], ["C", 0.3333, 0.1667, 0.429], ["C", 0.5, 0.5, 0.429], ["C", 0.6667, 0.8333, 0.429], ["C", 0.5, 1.0, 0.429], ["C", 0.6667, 0.3333, 0.429], ["C", 0.8333, 0.6667, 0.429], ["C", 0.8333, 0.1667, 0.429], ["Si", 1.0, 0.5, 0.3867], ["Si", 0.1667, 0.8333, 0.3867], ["Si", 0.0, 0.0, 0.3867], ["Si", 0.1667, 0.3333, 0.3867], ["Si", 0.3333, 0.6667, 0.3867], ["Si", 0.3333, 0.1667, 0.3867], ["Si", 0.5, 0.5, 0.3867], ["Si", 0.6667, 0.8333, 0.3867], ["Si", 0.5, 1.0, 0.3867], ["Si", 0.6667, 0.3333, 0.3867], ["Si", 0.8333, 0.6667, 0.3867], ["Si", 0.8333, 0.1667, 0.3867], ["C", 0.1667, 0.6667, 0.3727], ["C", 0.3333, 0.0, 0.3727], ["C", 0.1667, 0.1667, 0.3727], ["C", 0.3333, 0.5, 0.3727], ["C", 0.5, 0.8333, 0.3727], ["C", 0.5, 0.3333, 0.3727], ["C", 0.6667, 0.6667, 0.3727], ["C", 0.8333, 0.0, 0.3727], ["C", 0.6667, 0.1667, 0.3727], ["C", 0.8333, 0.5, 0.3727], ["C", 0.0, 0.8333, 0.3727], ["C", 0.0, 0.3333, 0.3727], ["H", 0.1667, 0.6667, 0.3488], ["H", 0.3333, 0.0, 0.3488], ["H", 0.1667, 0.1667, 0.3488], ["H", 0.3333, 0.5, 0.3488], ["H", 0.5, 0.8333, 0.3488], ["H", 0.5, 0.3333, 0.3488], ["H", 0.6667, 0.6667, 0.3488], ["H", 0.8333, 0.0, 0.3488], ["H", 0.6667, 0.1667, 0.3488], ["H", 0.8333, 0.5, 0.3488], ["H", 0.0, 0.8333, 0.3488], ["H", 0.0, 0.3333, 0.3488], ["Si", 0.0024, 0.4988, 0.9996], ["Si", 0.1638, 0.8361, 0.0009], ["Si", 0.9915, 0.9977, 0.0002], ["Si", 0.1731, 0.3391, 1.0], ["Si", 0.3339, 0.6685, 0.9996], ["Si", 0.3276, 0.1666, 0.9995], ["Si", 0.5031, 0.5022, 0.9991], ["Si", 0.6645, 0.8335, 0.0016], ["Si", 0.4969, 0.0041, 0.9979], ["Si", 0.6692, 0.3349, 0.9995], ["Si", 0.8349, 0.6651, 0.9998], ["Si", 0.8371, 0.1714, 0.9998], ["C", 0.1666, 0.6685, 0.0133], ["C", 0.3316, 0.0021, 0.0138], ["C", 0.1623, 0.1662, 0.0133], ["C", 0.3378, 0.5044, 0.0142], ["C", 0.4982, 0.8364, 0.0135], ["C", 0.4988, 0.3327, 0.0129], ["C", 0.6691, 0.6675, 0.0138], ["C", 0.8299, 0.0007, 0.0148], ["C", 0.666, 0.1674, 0.0135], ["C", 0.8359, 0.5004, 0.0137], ["C", 0.9971, 0.8333, 0.0143], ["C", 0.0047, 0.3364, 0.0144], ["Si", 0.1667, 0.6667, 0.0559], ["Si", 0.3336, 0.0008, 0.056], ["Si", 0.1658, 0.1666, 0.0559], ["Si", 0.3343, 0.5009, 0.0561], ["Si", 0.4996, 0.8343, 0.0559], ["Si", 0.4996, 0.3329, 0.0556], ["Si", 0.6672, 0.6666, 0.0561], ["Si", 0.8327, 0.0003, 0.0564], ["Si", 0.6662, 0.1665, 0.0557], ["Si", 0.8339, 0.4999, 0.056], ["Si", 0.9991, 0.8332, 0.0564], ["Si", 0.0009, 0.334, 0.0562], ["C", 0.1667, 0.5, 0.0701], ["C", 0.3333, 0.8333, 0.0701], ["C", 0.1667, 1.0, 0.0701], ["C", 0.3333, 0.3333, 0.0701], ["C", 0.5, 0.6667, 0.0701], ["C", 0.5, 0.1667, 0.0701], ["C", 0.6667, 0.5, 0.0701], ["C", 0.8333, 0.8333, 0.0701], ["C", 0.6667, 1.0, 0.0701], ["C", 0.8333, 0.3333, 0.0701], ["C", 0.0, 0.6667, 0.0701], ["C", 0.0, 0.1667, 0.0701], ["Si", 0.1667, 0.5, 0.1124], ["Si", 0.3333, 0.8333, 0.1124], ["Si", 0.1667, 1.0, 0.1124], ["Si", 0.3333, 0.3333, 0.1124], ["Si", 0.5, 0.6667, 0.1124], ["Si", 0.5, 0.1667, 0.1124], ["Si", 0.6667, 0.5, 0.1124], ["Si", 0.8333, 0.8333, 0.1124], ["Si", 0.6667, 1.0, 0.1124], ["Si", 0.8333, 0.3333, 0.1124], ["Si", 0.0, 0.6667, 0.1124], ["Si", 0.0, 0.1667, 0.1124], ["C", 0.1667, 0.6667, 0.1264], ["C", 0.3333, 0.0, 0.1264], ["C", 0.1667, 0.1667, 0.1264], ["C", 0.3333, 0.5, 0.1264], ["C", 0.5, 0.8333, 0.1264], ["C", 0.5, 0.3333, 0.1264], ["C", 0.6667, 0.6667, 0.1264], ["C", 0.8333, 0.0, 0.1264], ["C", 0.6667, 0.1667, 0.1264], ["C", 0.8333, 0.5, 0.1264], ["C", 0.0, 0.8333, 0.1264], ["C", 0.0, 0.3333, 0.1264], ["Si", 0.1667, 0.6667, 0.1686], ["Si", 0.3333, 0.0, 0.1686], ["Si", 0.1667, 0.1667, 0.1686], ["Si", 0.3333, 0.5, 0.1686], ["Si", 0.5, 0.8333, 0.1686], ["Si", 0.5, 0.3333, 0.1686], ["Si", 0.6667, 0.6667, 0.1686], ["Si", 0.8333, 0.0, 0.1686], ["Si", 0.6667, 0.1667, 0.1686], ["Si", 0.8333, 0.5, 0.1686], ["Si", 0.0, 0.8333, 0.1686], ["Si", 0.0, 0.3333, 0.1686], ["C", 1.0, 0.5, 0.1825], ["C", 0.1667, 0.8333, 0.1825], ["C", 0.0, 0.0, 0.1825], ["C", 0.1667, 0.3333, 0.1825], ["C", 0.3333, 0.6667, 0.1825], ["C", 0.3333, 0.1667, 0.1825], ["C", 0.5, 0.5, 0.1825], ["C", 0.6667, 0.8333, 0.1825], ["C", 0.5, 1.0, 0.1825], ["C", 0.6667, 0.3333, 0.1825], ["C", 0.8333, 0.6667, 0.1825], ["C", 0.8333, 0.1667, 0.1825], ["Si", 1.0, 0.5, 0.2247], ["Si", 0.1667, 0.8333, 0.2247], ["Si", 0.0, 0.0, 0.2247], ["Si", 0.1667, 0.3333, 0.2247], ["Si", 0.3333, 0.6667, 0.2247], ["Si", 0.3333, 0.1667, 0.2247], ["Si", 0.5, 0.5, 0.2247], ["Si", 0.6667, 0.8333, 0.2247], ["Si", 0.5, 1.0, 0.2247], ["Si", 0.6667, 0.3333, 0.2247], ["Si", 0.8333, 0.6667, 0.2247], ["Si", 0.8333, 0.1667, 0.2247], ["C", 0.1667, 0.6667, 0.2388], ["C", 0.3333, 0.0, 0.2388], ["C", 0.1667, 0.1667, 0.2388], ["C", 0.3333, 0.5, 0.2388], ["C", 0.5, 0.8333, 0.2388], ["C", 0.5, 0.3333, 0.2388], ["C", 0.6667, 0.6667, 0.2388], ["C", 0.8333, 0.0, 0.2388], ["C", 0.6667, 0.1667, 0.2388], ["C", 0.8333, 0.5, 0.2388], ["C", 0.0, 0.8333, 0.2388], ["C", 0.0, 0.3333, 0.2388], ["H", 0.1667, 0.6667, 0.2627], ["H", 0.3333, 0.0, 0.2627], ["H", 0.1667, 0.1667, 0.2627], ["H", 0.3333, 0.5, 0.2627], ["H", 0.5, 0.8333, 0.2627], ["H", 0.5, 0.3333, 0.2627], ["H", 0.6667, 0.6667, 0.2627], ["H", 0.8333, 0.0, 0.2627], ["H", 0.6667, 0.1667, 0.2627], ["H", 0.8333, 0.5, 0.2627], ["H", 0.0, 0.8333, 0.2627], ["H", 0.0, 0.3333, 0.2627], ["O", 0.5244, 0.0383, 0.758], ["Lu", 0.9886, 0.7775, 0.7436], ["Lu", 0.9338, 0.2763, 0.805], ["N", 0.4876, 0.0074, 0.9587], ["O", 0.0607, 0.6951, 0.9082], ["N", 0.6642, 0.828, 0.6524], ["O", 0.2072, 0.3956, 0.9014], ["O", 0.9127, 0.0496, 0.7982], ["Lu", 0.9287, 0.0632, 0.7447], ["Lu", 0.1937, 0.7588, 0.8059], ["N", 0.4253, 0.297, 0.8568], ["O", 0.0063, 0.4916, 0.9624], ["N", 0.6766, 0.368, 0.6497], ["Lu", 0.477, 0.3209, 0.8052], ["Lu", 0.2958, 0.8163, 0.9336], ["Lu", 0.4951, 0.1968, 0.9358], ["O", 0.4312, 0.4687, 0.7143], ["Lu", 0.9679, 0.2866, 0.6832], ["O", 0.2571, 0.2887, 0.8053], ["O", 0.7162, 0.6369, 0.7006], ["O", 0.0285, 0.996, 0.6492], ["Lu", 0.7739, 0.7989, 0.8018], ["O", 0.3636, 0.7135, 0.9013], ["O", 0.9801, 0.7926, 0.8079], ["Lu", 0.8365, 0.5239, 0.8049], ["O", 0.8225, 0.5781, 0.8543], ["O", 0.66, 0.8303, 0.9643], ["O", 0.1724, 0.753, 0.7582], ["Lu", 0.5281, 0.2012, 0.6764], ["O", 0.9714, 0.9782, 0.9638], ["Lu", 0.2066, 0.9735, 0.6732], ["O", 0.111, 0.0414, 0.8548], ["Lu", 0.8464, 0.8435, 0.6779], ["N", 0.7233, 0.2766, 0.8068], ["O", 0.2753, 0.6233, 0.7124], ["O", 0.2562, 0.4944, 0.7669], ["Lu", 0.1569, 0.5708, 0.8784], ["Lu", 0.0246, 0.3238, 0.9356], ["O", 0.712, 0.8464, 0.8449], ["O", 0.127, 0.2816, 0.7125], ["N", 0.8505, 0.1781, 0.9624], ["O", 0.5917, 0.6204, 0.9052], ["Lu", 0.8277, 0.5311, 0.679], ["Lu", 0.3457, 0.0597, 0.8608], ["O", 0.3329, 0.6707, 0.9626], ["Lu", 0.1743, 0.6726, 0.6788], ["O", 0.1413, 0.3281, 0.6489], ["Lu", 0.0028, 0.7755, 0.8684], ["Lu", 0.3417, 0.0686, 0.7429], ["O", 0.8668, 0.0442, 0.6995], ["O", 0.3202, 0.91, 0.7074], ["O", 0.1911, 0.7767, 0.8537], ["Lu", 0.7629, 0.7611, 0.9342], ["Lu", 0.6345, 0.55, 0.7444], ["O", 0.47, 0.4885, 0.6493], ["Lu", 0.3851, 0.5754, 0.8041], ["Lu", 0.2982, 0.3224, 0.6778], ["N", 0.4921, 0.2995, 0.7565], ["Lu", 0.3828, 0.5408, 0.9315], ["N", 0.4862, 0.0142, 0.6518], ["Lu", 0.4011, 0.8121, 0.7386], ["Lu", 0.703, 0.2744, 0.7503], ["O", 0.312, 0.1596, 0.9623], ["Lu", 0.679, 0.0123, 0.9416], ["Lu", 0.2262, 0.3078, 0.8569], ["O", 0.3294, 0.0345, 0.8085], ["O", 0.1566, 0.8438, 0.9642], ["Lu", 0.5473, 0.8578, 0.8711], ["O", 0.0376, 0.5233, 0.8039], ["O", 0.8507, 0.6859, 0.6464], ["O", 0.9373, 0.8844, 0.9028], ["O", 0.6971, 0.2116, 0.7042], ["N", 0.5926, 0.5637, 0.7989], ["O", 0.0022, 0.5126, 0.6482], ["Lu", 0.7517, 0.2242, 0.8728], ["O", 0.5715, 0.8333, 0.7127], ["O", 0.3329, 0.1774, 0.6467], ["Lu", 0.2793, 0.3243, 0.7467], ["O", 0.9892, 0.4859, 0.7029], ["O", 0.2737, 0.5238, 0.845], ["O", 0.9179, 0.2681, 0.7568], ["O", 0.4152, 0.7921, 0.7991], ["Lu", 0.8613, 0.5009, 0.9308], ["Lu", 0.1261, 0.9829, 0.9349], ["N", 0.7333, 0.0274, 0.8959], ["O", 0.5132, 0.5116, 0.963], ["O", 0.8086, 0.8169, 0.7545], ["O", 0.0256, 0.7857, 0.6957], ["O", 0.3312, 0.6638, 0.6499], ["N", 0.1254, 0.0441, 0.7537], ["O", 0.6773, 0.344, 0.9629], ["O", 0.9549, 0.2288, 0.852], ["O", 0.1973, 0.3586, 0.9636], ["O", 0.6615, 0.3424, 0.9021], ["Lu", 0.5377, 0.037, 0.8061], ["O", 0.8385, 0.6575, 0.9624], ["Lu", 0.6567, 0.0003, 0.6796], ["Lu", 0.4929, 0.6529, 0.6832], ["Lu", 0.1199, 0.0483, 0.8024], ["N", 0.8332, 0.532, 0.7545], ["O", 0.3258, 0.1641, 0.7021], ["O", 0.8245, 0.1647, 0.648], ["Lu", 0.0781, 0.5097, 0.7466], ["Lu", 0.8926, 0.0136, 0.8672], ["Lu", 0.6143, 0.4789, 0.8744], ["N", 0.5372, 0.0403, 0.8551], ["O", 0.9447, 0.4018, 0.9002], ["O", 0.3143, 0.0168, 0.909]]}, "structure_after_r2scan": {"lattice_angstrom": [[9.228, 5.328, 0.0], [-9.228, 5.328, 0.0], [0.0, 0.0, 44.818]], "sites_fractional": [["Si", 0.9982, 0.5019, 0.6114], ["Si", 0.1649, 0.8322, 0.6019], ["Si", 0.0081, 0.0011, 0.6126], ["Si", 0.1597, 0.333, 0.6124], ["Si", 0.3373, 0.6681, 0.6129], ["Si", 0.3354, 0.173, 0.6098], ["Si", 0.4949, 0.4965, 0.6127], ["Si", 0.6666, 0.8302, 0.615], ["Si", 0.4981, 0.0015, 0.6148], ["Si", 0.6697, 0.3391, 0.6127], ["Si", 0.8309, 0.6641, 0.61], ["Si", 0.8288, 0.1636, 0.6125], ["C", 0.1694, 0.6666, 0.5975], ["C", 0.3322, 0.0016, 0.5976], ["C", 0.1668, 0.1697, 0.5976], ["C", 0.3293, 0.4991, 0.5982], ["C", 0.5015, 0.8355, 0.5993], ["C", 0.5012, 0.3355, 0.597], ["C", 0.6629, 0.6639, 0.5982], ["C", 0.8361, 0.9981, 0.5995], ["C", 0.6641, 0.1664, 0.5984], ["C", 0.8352, 0.5019, 0.5964], ["C", 0.9984, 0.8329, 0.596], ["C", 0.9957, 0.3331, 0.5981], ["Si", 0.1673, 0.6658, 0.5544], ["Si", 0.3341, 0.0008, 0.5544], ["Si", 0.1662, 0.1679, 0.5555], ["Si", 0.333, 0.4999, 0.556], ["Si", 0.5015, 0.8341, 0.5566], ["Si", 0.5006, 0.3346, 0.5554], ["Si", 0.665, 0.6655, 0.556], ["Si", 0.8337, 0.9995, 0.5566], ["Si", 0.6663, 0.1662, 0.5563], ["Si", 0.8328, 0.4992, 0.5551], ["Si", 0.9988, 0.8333, 0.5539], ["Si", 0.9984, 0.3327, 0.5558], ["C", 0.1667, 0.5, 0.5414], ["C", 0.3333, 0.8333, 0.5414], ["C", 0.1667, 1.0, 0.5414], ["C", 0.3333, 0.3333, 0.5414], ["C", 0.5, 0.6667, 0.5414], ["C", 0.5, 0.1667, 0.5414], ["C", 0.6667, 0.5, 0.5414], ["C", 0.8333, 0.8333, 0.5414], ["C", 0.6667, 1.0, 0.5414], ["C", 0.8333, 0.3333, 0.5414], ["C", 0.0, 0.6667, 0.5414], ["C", 0.0, 0.1667, 0.5414], ["Si", 0.1667, 0.5, 0.4991], ["Si", 0.3333, 0.8333, 0.4991], ["Si", 0.1667, 1.0, 0.4991], ["Si", 0.3333, 0.3333, 0.4991], ["Si", 0.5, 0.6667, 0.4991], ["Si", 0.5, 0.1667, 0.4991], ["Si", 0.6667, 0.5, 0.4991], ["Si", 0.8333, 0.8333, 0.4991], ["Si", 0.6667, 1.0, 0.4991], ["Si", 0.8333, 0.3333, 0.4991], ["Si", 0.0, 0.6667, 0.4991], ["Si", 0.0, 0.1667, 0.4991], ["C", 0.1667, 0.6667, 0.485], ["C", 0.3333, 0.0, 0.485], ["C", 0.1667, 0.1667, 0.485], ["C", 0.3333, 0.5, 0.485], ["C", 0.5, 0.8333, 0.485], ["C", 0.5, 0.3333, 0.485], ["C", 0.6667, 0.6667, 0.485], ["C", 0.8333, 0.0, 0.485], ["C", 0.6667, 0.1667, 0.485], ["C", 0.8333, 0.5, 0.485], ["C", 0.0, 0.8333, 0.485], ["C", 0.0, 0.3333, 0.485], ["Si", 0.1667, 0.6667, 0.4429], ["Si", 0.3333, 0.0, 0.4429], ["Si", 0.1667, 0.1667, 0.4429], ["Si", 0.3333, 0.5, 0.4429], ["Si", 0.5, 0.8333, 0.4429], ["Si", 0.5, 0.3333, 0.4429], ["Si", 0.6667, 0.6667, 0.4429], ["Si", 0.8333, 0.0, 0.4429], ["Si", 0.6667, 0.1667, 0.4429], ["Si", 0.8333, 0.5, 0.4429], ["Si", 0.0, 0.8333, 0.4429], ["Si", 0.0, 0.3333, 0.4429], ["C", 1.0, 0.5, 0.429], ["C", 0.1667, 0.8333, 0.429], ["C", 0.0, 0.0, 0.429], ["C", 0.1667, 0.3333, 0.429], ["C", 0.3333, 0.6667, 0.429], ["C", 0.3333, 0.1667, 0.429], ["C", 0.5, 0.5, 0.429], ["C", 0.6667, 0.8333, 0.429], ["C", 0.5, 1.0, 0.429], ["C", 0.6667, 0.3333, 0.429], ["C", 0.8333, 0.6667, 0.429], ["C", 0.8333, 0.1667, 0.429], ["Si", 1.0, 0.5, 0.3867], ["Si", 0.1667, 0.8333, 0.3867], ["Si", 0.0, 0.0, 0.3867], ["Si", 0.1667, 0.3333, 0.3867], ["Si", 0.3333, 0.6667, 0.3867], ["Si", 0.3333, 0.1667, 0.3867], ["Si", 0.5, 0.5, 0.3867], ["Si", 0.6667, 0.8333, 0.3867], ["Si", 0.5, 1.0, 0.3867], ["Si", 0.6667, 0.3333, 0.3867], ["Si", 0.8333, 0.6667, 0.3867], ["Si", 0.8333, 0.1667, 0.3867], ["C", 0.1667, 0.6667, 0.3727], ["C", 0.3333, 0.0, 0.3727], ["C", 0.1667, 0.1667, 0.3727], ["C", 0.3333, 0.5, 0.3727], ["C", 0.5, 0.8333, 0.3727], ["C", 0.5, 0.3333, 0.3727], ["C", 0.6667, 0.6667, 0.3727], ["C", 0.8333, 0.0, 0.3727], ["C", 0.6667, 0.1667, 0.3727], ["C", 0.8333, 0.5, 0.3727], ["C", 0.0, 0.8333, 0.3727], ["C", 0.0, 0.3333, 0.3727], ["H", 0.1667, 0.6667, 0.3488], ["H", 0.3333, 0.0, 0.3488], ["H", 0.1667, 0.1667, 0.3488], ["H", 0.3333, 0.5, 0.3488], ["H", 0.5, 0.8333, 0.3488], ["H", 0.5, 0.3333, 0.3488], ["H", 0.6667, 0.6667, 0.3488], ["H", 0.8333, 0.0, 0.3488], ["H", 0.6667, 0.1667, 0.3488], ["H", 0.8333, 0.5, 0.3488], ["H", 0.0, 0.8333, 0.3488], ["H", 0.0, 0.3333, 0.3488], ["Si", 0.0031, 0.4957, 0.9995], ["Si", 0.164, 0.8333, 0.0009], ["Si", 0.9934, 0.9974, 0.0002], ["Si", 0.1736, 0.337, 0.0003], ["Si", 0.3345, 0.6658, 0.9998], ["Si", 0.3276, 0.1644, 0.9994], ["Si", 0.504, 0.5006, 0.9994], ["Si", 0.6658, 0.8308, 0.0016], ["Si", 0.497, 0.0006, 0.998], ["Si", 0.6686, 0.333, 0.9996], ["Si", 0.8361, 0.6629, 0.9995], ["Si", 0.8356, 0.1683, 0.9998], ["C", 0.1669, 0.6662, 0.0132], ["C", 0.3316, 0.9999, 0.0137], ["C", 0.1636, 0.1651, 0.0135], ["C", 0.3382, 0.5024, 0.0143], ["C", 0.4993, 0.8339, 0.0134], ["C", 0.4988, 0.3309, 0.0129], ["C", 0.6703, 0.6656, 0.0138], ["C", 0.8306, 0.9988, 0.0147], ["C", 0.6657, 0.1658, 0.0135], ["C", 0.8363, 0.4982, 0.0134], ["C", 0.9978, 0.832, 0.014], ["C", 0.0044, 0.3334, 0.0143], ["Si", 0.1665, 0.6662, 0.0559], ["Si", 0.3335, 0.0003, 0.0559], ["Si", 0.1659, 0.1663, 0.0559], ["Si", 0.3343, 0.5006, 0.0561], ["Si", 0.4998, 0.8339, 0.0559], ["Si", 0.4994, 0.3325, 0.0556], ["Si", 0.6675, 0.6664, 0.0561], ["Si", 0.8329, 1.0, 0.0564], ["Si", 0.666, 0.1661, 0.0556], ["Si", 0.834, 0.4996, 0.0559], ["Si", 0.9992, 0.8329, 0.0562], ["Si", 0.0007, 0.3333, 0.0561], ["C", 0.1667, 0.5, 0.0701], ["C", 0.3333, 0.8333, 0.0701], ["C", 0.1667, 1.0, 0.0701], ["C", 0.3333, 0.3333, 0.0701], ["C", 0.5, 0.6667, 0.0701], ["C", 0.5, 0.1667, 0.0701], ["C", 0.6667, 0.5, 0.0701], ["C", 0.8333, 0.8333, 0.0701], ["C", 0.6667, 1.0, 0.0701], ["C", 0.8333, 0.3333, 0.0701], ["C", 0.0, 0.6667, 0.0701], ["C", 0.0, 0.1667, 0.0701], ["Si", 0.1667, 0.5, 0.1124], ["Si", 0.3333, 0.8333, 0.1124], ["Si", 0.1667, 1.0, 0.1124], ["Si", 0.3333, 0.3333, 0.1124], ["Si", 0.5, 0.6667, 0.1124], ["Si", 0.5, 0.1667, 0.1124], ["Si", 0.6667, 0.5, 0.1124], ["Si", 0.8333, 0.8333, 0.1124], ["Si", 0.6667, 1.0, 0.1124], ["Si", 0.8333, 0.3333, 0.1124], ["Si", 0.0, 0.6667, 0.1124], ["Si", 0.0, 0.1667, 0.1124], ["C", 0.1667, 0.6667, 0.1264], ["C", 0.3333, 0.0, 0.1264], ["C", 0.1667, 0.1667, 0.1264], ["C", 0.3333, 0.5, 0.1264], ["C", 0.5, 0.8333, 0.1264], ["C", 0.5, 0.3333, 0.1264], ["C", 0.6667, 0.6667, 0.1264], ["C", 0.8333, 0.0, 0.1264], ["C", 0.6667, 0.1667, 0.1264], ["C", 0.8333, 0.5, 0.1264], ["C", 0.0, 0.8333, 0.1264], ["C", 0.0, 0.3333, 0.1264], ["Si", 0.1667, 0.6667, 0.1686], ["Si", 0.3333, 0.0, 0.1686], ["Si", 0.1667, 0.1667, 0.1686], ["Si", 0.3333, 0.5, 0.1686], ["Si", 0.5, 0.8333, 0.1686], ["Si", 0.5, 0.3333, 0.1686], ["Si", 0.6667, 0.6667, 0.1686], ["Si", 0.8333, 0.0, 0.1686], ["Si", 0.6667, 0.1667, 0.1686], ["Si", 0.8333, 0.5, 0.1686], ["Si", 0.0, 0.8333, 0.1686], ["Si", 0.0, 0.3333, 0.1686], ["C", 1.0, 0.5, 0.1825], ["C", 0.1667, 0.8333, 0.1825], ["C", 0.0, 0.0, 0.1825], ["C", 0.1667, 0.3333, 0.1825], ["C", 0.3333, 0.6667, 0.1825], ["C", 0.3333, 0.1667, 0.1825], ["C", 0.5, 0.5, 0.1825], ["C", 0.6667, 0.8333, 0.1825], ["C", 0.5, 1.0, 0.1825], ["C", 0.6667, 0.3333, 0.1825], ["C", 0.8333, 0.6667, 0.1825], ["C", 0.8333, 0.1667, 0.1825], ["Si", 1.0, 0.5, 0.2247], ["Si", 0.1667, 0.8333, 0.2247], ["Si", 0.0, 0.0, 0.2247], ["Si", 0.1667, 0.3333, 0.2247], ["Si", 0.3333, 0.6667, 0.2247], ["Si", 0.3333, 0.1667, 0.2247], ["Si", 0.5, 0.5, 0.2247], ["Si", 0.6667, 0.8333, 0.2247], ["Si", 0.5, 1.0, 0.2247], ["Si", 0.6667, 0.3333, 0.2247], ["Si", 0.8333, 0.6667, 0.2247], ["Si", 0.8333, 0.1667, 0.2247], ["C", 0.1667, 0.6667, 0.2388], ["C", 0.3333, 0.0, 0.2388], ["C", 0.1667, 0.1667, 0.2388], ["C", 0.3333, 0.5, 0.2388], ["C", 0.5, 0.8333, 0.2388], ["C", 0.5, 0.3333, 0.2388], ["C", 0.6667, 0.6667, 0.2388], ["C", 0.8333, 0.0, 0.2388], ["C", 0.6667, 0.1667, 0.2388], ["C", 0.8333, 0.5, 0.2388], ["C", 0.0, 0.8333, 0.2388], ["C", 0.0, 0.3333, 0.2388], ["H", 0.1667, 0.6667, 0.2627], ["H", 0.3333, 0.0, 0.2627], ["H", 0.1667, 0.1667, 0.2627], ["H", 0.3333, 0.5, 0.2627], ["H", 0.5, 0.8333, 0.2627], ["H", 0.5, 0.3333, 0.2627], ["H", 0.6667, 0.6667, 0.2627], ["H", 0.8333, 0.0, 0.2627], ["H", 0.6667, 0.1667, 0.2627], ["H", 0.8333, 0.5, 0.2627], ["H", 0.0, 0.8333, 0.2627], ["H", 0.0, 0.3333, 0.2627], ["O", 0.5296, 0.0198, 0.7585], ["Lu", 0.9789, 0.7474, 0.7398], ["Lu", 0.9372, 0.2546, 0.8058], ["N", 0.4854, 0.9999, 0.9588], ["O", 0.0632, 0.679, 0.9082], ["N", 0.6658, 0.8204, 0.6532], ["O", 0.2084, 0.3725, 0.9017], ["O", 0.9165, 0.03, 0.7992], ["Lu", 0.9282, 0.039, 0.7462], ["Lu", 0.1922, 0.7416, 0.8053], ["N", 0.4268, 0.2785, 0.8561], ["O", 0.0077, 0.4827, 0.9623], ["N", 0.6819, 0.3652, 0.6496], ["Lu", 0.4789, 0.3043, 0.8052], ["Lu", 0.2932, 0.805, 0.9337], ["Lu", 0.493, 0.1865, 0.9364], ["O", 0.4487, 0.4545, 0.7127], ["Lu", 0.967, 0.2656, 0.6849], ["O", 0.26, 0.2711, 0.8047], ["O", 0.7713, 0.6448, 0.7059], ["O", 0.0392, 0.9865, 0.6485], ["Lu", 0.7807, 0.7762, 0.8032], ["O", 0.3617, 0.6956, 0.9021], ["O", 0.9856, 0.7724, 0.8101], ["Lu", 0.8406, 0.5004, 0.8059], ["O", 0.8214, 0.5609, 0.8547], ["O", 0.6633, 0.8259, 0.9642], ["O", 0.1677, 0.7282, 0.7569], ["Lu", 0.5431, 0.2041, 0.6772], ["O", 0.978, 0.9838, 0.9636], ["Lu", 0.2368, 0.9673, 0.6724], ["O", 0.114, 0.0218, 0.8549], ["Lu", 0.8557, 0.8391, 0.6768], ["N", 0.7289, 0.2543, 0.8089], ["O", 0.2914, 0.6047, 0.712], ["O", 0.2635, 0.4809, 0.7663], ["Lu", 0.1586, 0.5538, 0.8785], ["Lu", 0.0216, 0.3043, 0.9356], ["O", 0.7105, 0.8284, 0.8448], ["O", 0.1356, 0.2687, 0.7122], ["N", 0.8437, 0.1724, 0.9623], ["O", 0.5863, 0.6011, 0.9048], ["Lu", 0.8445, 0.5259, 0.6772], ["Lu", 0.347, 0.0438, 0.8613], ["O", 0.3337, 0.6651, 0.9628], ["Lu", 0.1807, 0.6577, 0.6825], ["O", 0.1419, 0.322, 0.6493], ["Lu", 0.0054, 0.7579, 0.8684], ["Lu", 0.3428, 0.0476, 0.7429], ["O", 0.8672, 0.0309, 0.7002], ["O", 0.3335, 0.8911, 0.7078], ["O", 0.1903, 0.7511, 0.8533], ["Lu", 0.7548, 0.7463, 0.9338], ["Lu", 0.6411, 0.5309, 0.7454], ["O", 0.4686, 0.483, 0.649], ["Lu", 0.3881, 0.5569, 0.8043], ["Lu", 0.2996, 0.3084, 0.6773], ["N", 0.4963, 0.2796, 0.7565], ["Lu", 0.3778, 0.5267, 0.9324], ["N", 0.4759, 0.0058, 0.6526], ["Lu", 0.407, 0.7895, 0.7412], ["Lu", 0.7051, 0.2535, 0.7512], ["O", 0.3122, 0.1557, 0.9621], ["Lu", 0.6765, 0.0035, 0.9417], ["Lu", 0.2255, 0.2894, 0.8573], ["O", 0.3279, 0.0086, 0.8084], ["O", 0.1558, 0.8361, 0.964], ["Lu", 0.5486, 0.8383, 0.8723], ["O", 0.0422, 0.502, 0.8036], ["O", 0.8491, 0.6798, 0.6457], ["O", 0.935, 0.8656, 0.9028], ["O", 0.7064, 0.2015, 0.7043], ["N", 0.5944, 0.545, 0.7983], ["O", 0.0129, 0.5236, 0.6475], ["Lu", 0.7526, 0.2076, 0.872], ["O", 0.5772, 0.8171, 0.714], ["O", 0.339, 0.1739, 0.6463], ["Lu", 0.287, 0.3105, 0.7461], ["O", 0.9962, 0.4701, 0.7037], ["O", 0.2798, 0.5068, 0.8454], ["O", 0.9205, 0.2466, 0.7574], ["O", 0.4139, 0.7714, 0.7973], ["Lu", 0.8631, 0.4883, 0.9314], ["Lu", 0.1238, 0.974, 0.9351], ["N", 0.7377, 0.0113, 0.8961], ["O", 0.5171, 0.5113, 0.9632], ["O", 0.8123, 0.7992, 0.7564], ["O", 0.0523, 0.7741, 0.6916], ["O", 0.3321, 0.6638, 0.6497], ["N", 0.1268, 0.024, 0.7537], ["O", 0.6742, 0.3401, 0.9628], ["O", 0.9649, 0.2135, 0.8526], ["O", 0.197, 0.3552, 0.9638], ["O", 0.6623, 0.3232, 0.9019], ["Lu", 0.5376, 0.0139, 0.8069], ["O", 0.8412, 0.6533, 0.9619], ["Lu", 0.6523, 0.9857, 0.6811], ["Lu", 0.4837, 0.6409, 0.6832], ["Lu", 0.1247, 0.0299, 0.8024], ["N", 0.8372, 0.5077, 0.7564], ["O", 0.3284, 0.1455, 0.7017], ["O", 0.8212, 0.1556, 0.6488], ["Lu", 0.0751, 0.487, 0.7485], ["Lu", 0.8937, 0.9941, 0.867], ["Lu", 0.6137, 0.4597, 0.875], ["N", 0.5364, 0.0188, 0.8558], ["O", 0.9463, 0.3871, 0.9001], ["O", 0.3132, 0.0057, 0.9091]]}, "definitions": "The barrier for holes is the channel's valence edge less the insulator's, and that for electrons is the insulator's conduction edge less the channel's. By our own rule, the glass's valence edge passes over one filled level for every 20 anions, which in oxides usually puts it 0.2 to 0.7 eV under the highest, and with nitrogen can put it further. Its conduction edge passes over up to as many empty levels that are spread over fewer than ten atoms.", "run_times": ["r²SCAN and HSE06 on the channel's crystal (8 atoms): 8 s on 16 vCPUs (Intel Xeon).", "melt, quench and vibrations of the glass with PET-MAD, 6 runs (104 atoms): 1,142 to 2,724 s each on 4 vCPUs (AMD EPYC, Intel Xeon).", "r²SCAN relaxation of the glass in the DFT code, 6 runs (104 atoms): 261 to 567 s each on 16 vCPUs (AMD EPYC, Intel Xeon).", "levels of the glass in the DFT code, once with HSE06 and twice with dielectric-dependent PBE0, 6 runs (104 atoms): 663 to 1,160 s each on 16 vCPUs (AMD EPYC, Intel Xeon).", "melt and quench of the insulator on the channel with PET-MAD, 10 runs (276 atoms): 730 to 1,706 s each on 16 vCPUs (AMD EPYC, Intel Xeon).", "r²SCAN relaxation of the stack in the DFT code, 10 runs (372 atoms): 313 to 603 s each on 16 vCPUs (AMD EPYC, Intel Xeon)."]}